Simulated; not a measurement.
{"formula": "Ga3Al2", "space_group": "P-1", "property": "relaxed structure and formation energy", "method": {"name": "r²SCAN", "program": "dft", "known_error": "On alloys and other crystals with few anions or none in our tests, it missed measured formation enthalpies by 0.05 eV per atom and volumes by 1.5% on average. Its competing phases and elements may have used any of our builds. Put on one zero, their energies agreed within 0.13 meV per atom in nine of ten, but about one magnetic run in fifty ended in another state."}, "notes": ["DFT took every step of the relaxation. No distortion of lower symmetry was looked for, except any that an order of spins or orbitals brings, so the crystal may be unstable against one.", "The hull is built from a list of measured and predicted phases of these elements, in the same method. Most of those were relaxed by a learned potential and then loosely by DFT, which in a few left the potential's cell as it was.", "The states at the Fermi level are averaged over about 0.1 eV.", "A label such as Ga1 counts that element's sites, in the structure's order.", "The formation energy is relative to α-Ga and fcc Al."], "caution": "Some of these results are doubtful; see the notes after them.", "values": {"formation_energy_eV_per_atom": 0.114, "energy_above_hull_meV_per_atom": 114, "cohesive_energy_eV_per_atom": 3.03, "band_gap_eV": 0.0, "states_at_fermi_level_per_eV_per_atom": 0.36, "unenhanced_sommerfeld_coefficient_mJ_per_K2_per_mol_of_atoms": 0.85, "density_g_per_cm3": 5.15, "volume_Å3_per_atom": 16.98, "magnetic_order": "none", "dimensions_of_bonding": 3, "is_polar": false, "nearest_neighbours_Å": {"Ga–Ga": 2.7, "Ga–Al": 2.77}, "neighbours": {"Ga1": "6 Ga at 2.70 to 3.19 Å and 6 Al at 2.77 to 3.27 Å", "Ga2": "6 Ga at 2.70 to 3.14 Å and 6 Al (5 at 2.77 to 2.90 and 1 at 3.31 Å)", "Ga3": "6 Ga (2 at 2.70 and 4 at 3.10 to 3.19 Å) and 6 Al at 2.80 to 2.87 Å", "Al1": "9 Ga (8 at 2.77 to 2.90 and 1 at 3.27 Å) and 3 Al (1 at 2.86, 1 at 2.92 and 1 at 2.94 Å)", "Al2": "9 Ga (8 at 2.77 to 2.93 and 1 at 3.31 Å) and 3 Al (1 at 2.86, 1 at 2.91 and 1 at 2.92 Å)"}, "lowest_mixture_of_other_formulas": [{"formula": "Ga", "share_of_atoms": 0.6}, {"formula": "Al", "share_of_atoms": 0.4}], "energy_above_that_mixture_meV_per_atom": 114, "lower_form_from_a_second_start": {"space_group": "P-1", "cell": {"a": 5.178, "b": 5.043, "c": 7.419, "alpha": 82.56, "beta": 71.42, "gamma": 66.26}, "sites": [["Ga", "2i", -0.0495, 0.2515, 0.0976], ["Ga", "2i", 0.2518, 0.7511, 0.4984], ["Ga", "2i", 0.3551, 0.2486, 0.2936], ["Al", "2i", 0.1492, 0.2515, 0.6974], ["Al", "2i", 0.4473, 0.7506, 0.102]]}}, "structure": {"cell": {"a": 5.004, "b": 5.452, "c": 7.211, "alpha": 83.07, "beta": 74.31, "gamma": 63.69}, "sites": [["Ga", "2i", 0.0098, 0.2345, 0.0422], ["Ga", "2i", 0.2459, 0.7668, 0.5405], ["Ga", "2i", 0.4055, 0.1872, 0.2503], ["Al", "2i", 0.1332, 0.3071, 0.6469], ["Al", "2i", 0.441, 0.6936, 0.1454]], "relaxed_in": "r²SCAN", "before_relaxation": {"source": "a calculated one from the Alexandria database", "space_group": "P1", "cell": {"a": 5.095, "b": 5.598, "c": 7.227, "alpha": 85.17, "beta": 72.31, "gamma": 65.18}, "sites": [["Ga", "1a", 0, 0, 0], ["Ga", "1a", 0.0039, 0.5247, 0.902], ["Ga", "1a", 0.2023, 0.5987, 0.4968], ["Ga", "1a", 0.3799, 0.9829, 0.2081], ["Ga", "1a", 0.579, 0.5889, 0.7052], ["Ga", "1a", 0.7355, 0.0521, 0.4068], ["Al", "1a", 0.1306, 0.1144, 0.6049], ["Al", "1a", 0.4413, 0.4741, 0.0988], ["Al", "1a", 0.572, 0.0653, 0.8082], ["Al", "1a", 0.8452, 0.5067, 0.3038]]}}, "notes_on_the_results": {"notes": ["The crystal's relaxation began in space group P1 with 10 atoms in the primitive cell, and ended within 0.03 Å of the higher symmetry of space group P-1.", "Started from a learned potential's guess instead, DFT relaxes the crystal into another form, with space group P-1 and 16.81 Å³ per atom, which is 5 meV per atom lower.", "Neighbours in that form: Ga1 has 7 Al at 2.79 to 2.99 Å and 5 Ga at 2.84 to 2.97 Å [cuboctahedron]. Ga2 has 5 Al at 2.79 to 2.97 Å and 7 Ga at 2.79 to 3.03 Å [cuboctahedron]. Ga3 has 6 Al at 2.78 to 2.88 Å and 6 Ga at 2.90 to 3.03 Å [cuboctahedron]. Al1 has 10 Ga at 2.79 to 2.97 Å and 2 Al at 2.92 and 2.97 Å [cuboctahedron]. Al2 has 8 Ga at 2.78 to 2.99 Å and 4 Al (1 at 2.89, 2 at 2.92 and 1 at 2.97 Å) [cuboctahedron].", "The other values and the later notes are of the crystal, and not of that form.", "Another structure of this formula, one from Alexandria in space group P1, lies 2 meV per atom above the crystal, which counts as a tie, and has nearly the same volume.", "No moments survive from a start with parallel spins."]}, "run_times": {"relaxation_and_ground_state": ["The learned potential PET-MAD, first guess at the structure, which DFT may not use (10 atoms): 14 s on 4 vCPUs (AMD EPYC).", "r²SCAN single point, 2 runs (10 atoms, 60 k-points, spin-polarised): 26 to 27 s each on 4 vCPUs (AMD EPYC).", "r²SCAN single point, 4 runs (10 atoms, light settings): from 7 s (196 k-points) to 15 s (224 k-points, spin-polarised) on 16 vCPUs (AMD EPYC), summing to 41 s.", "r²SCAN relaxation, 6 runs (10 atoms): from 18 s (90 k-points, 13 steps) to 66 s (540 k-points, 11 steps) on 16 vCPUs (AMD EPYC), summing to 4.5 min.", "r²SCAN single point with band energies (10 atoms, 280 k-points, bands at 658 k-points): 21 s on 16 vCPUs (AMD EPYC).", "Together these used 93 vCPU-minutes."]}}